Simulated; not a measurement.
{"formula": "Ru2Ir3", "space_group": "P2_1/m", "property": "relaxed structure and formation energy", "method": {"name": "r²SCAN", "program": "dft", "known_error": "On alloys and other crystals with few anions or none in our tests, it missed measured formation enthalpies by 0.05 eV per atom and volumes by 1.5% on average. Its competing phases and elements may have used any of our builds. Put on one zero, their energies agreed within 0.13 meV per atom in nine of ten, but about one magnetic run in fifty ended in another state."}, "notes": ["A learned potential took the relaxation's first steps, and DFT finished it. No distortion of lower symmetry was looked for, except any that an order of spins or orbitals brings, so the crystal may be unstable against one.", "The values with spin–orbit coupling rest on a further run, with no atom moved. All the others leave it out.", "The hull is built from a list of measured and predicted phases of these elements, in the same method. Most of those were relaxed by a learned potential and then loosely by DFT, which in a few left the potential's cell as it was.", "In our tests the cohesive energies of 22 transition metals missed by 0.4 eV per atom on average, and a compound carries its elements' errors in proportion.", "The states at the Fermi level are averaged over about 0.1 eV.", "A label such as Ru1 counts that element's sites, in the structure's order.", "The formation energy is relative to hcp Ru and fcc Ir."], "structure": {"cell": {"a": 4.72, "b": 4.329, "c": 7.217, "beta": 109.13}, "sites": [["Ru", "2e", 0.1655, 0.25, 0.5002], ["Ru", "2e", 0.7654, 0.25, 0.6966], ["Ir", "2e", 0.3661, 0.25, 0.8973], ["Ir", "2e", 0.5672, 0.25, 0.3038], ["Ir", "2e", 0.9687, 0.25, 0.1016]], "relaxed_in": "r²SCAN", "before_relaxation": {"source": "a calculated one from the Alexandria database", "space_group": "P2_1/m", "cell": {"a": 4.768, "b": 4.361, "c": 7.268, "beta": 109.06}, "sites": [["Ru", "2e", 0.1662, 0.25, 0.4998], ["Ru", "2e", 0.7654, 0.25, 0.6972], ["Ir", "2e", 0.3654, 0.25, 0.8973], ["Ir", "2e", 0.5671, 0.25, 0.3036], ["Ir", "2e", 0.9681, 0.25, 0.1014]]}}, "values": {"formation_energy_eV_per_atom": -0.019, "energy_above_hull_meV_per_atom": 29, "cohesive_energy_eV_per_atom": 6.81, "band_gap_eV": 0.0, "states_at_fermi_level_per_eV_per_atom": 0.97, "unenhanced_sommerfeld_coefficient_mJ_per_K2_per_mol_of_atoms": 2.28, "density_g_per_cm3": 18.57, "volume_Å3_per_atom": 13.93, "magnetic_order": "none", "formation_energy_with_spin_orbit_eV_per_atom": -0.023, "band_gap_with_spin_orbit_eV": 0.0, "states_at_fermi_level_with_spin_orbit_per_eV_per_atom": 0.98, "dimensions_of_bonding": 3, "is_polar": false, "nearest_neighbours_Å": {"Ru–Ir": 2.67, "Ru–Ru": 2.67, "Ir–Ir": 2.68}, "neighbours": {"Ru1": "6 Ir (2 at 2.67, 3 at 2.71 and 1 at 2.72 Å) and 6 Ru (4 at 2.67, 1 at 2.71 and 1 at 2.72 Å) [anticuboctahedron]", "Ru2": "4 Ru (2 at 2.67, 1 at 2.71 and 1 at 2.72 Å) and 8 Ir at 2.67 to 2.76 Å [anticuboctahedron]", "Ir1": "9 Ir at 2.68 to 2.77 Å and 3 Ru (1 at 2.71 and 2 at 2.73 Å) [anticuboctahedron]", "Ir2": "7 Ru (4 at 2.67, 1 at 2.68 and 2 at 2.71 Å) and 5 Ir at 2.68 to 2.77 Å [anticuboctahedron]", "Ir3": "4 Ru (2 at 2.68, 1 at 2.72 and 1 at 2.76 Å) and 8 Ir (4 at 2.68, 1 at 2.72 and 3 at 2.74 Å) [anticuboctahedron]"}, "lowest_mixture_of_other_formulas": [{"formula": "RuIr", "space_group": "Pmma", "share_of_atoms": 0.7, "formation_energy_eV_per_atom": -0.052, "structure_is_from": "our own calculations"}, {"formula": "RuIr5", "space_group": "Cmmm", "share_of_atoms": 0.3, "formation_energy_eV_per_atom": -0.038, "structure_is_from": "Alexandria"}], "energy_above_that_mixture_meV_per_atom": 29}, "notes_on_the_results": {"notes": ["Another structure of this formula, one from Alexandria in space group C2/c, lies 12 meV per atom below the crystal. That structure has a formation energy of −0.031 eV per atom and 13.9 Å³ per atom, and is listed with 10 atoms in its primitive cell. On its own mesh of k-points, that structure's gap is zero in r²SCAN.", "No lower state came from starting with parallel or opposed spins."]}, "run_times": {"relaxation_and_ground_state": ["The learned potential PET-MAD, first guess at the structure, which DFT may not use (10 atoms): 11 s on 4 vCPUs (AMD EPYC).", "r²SCAN single point, 4 runs (10 atoms): from 16 s (216 k-points, light settings) to 29 s (72 k-points, spin-polarised) on 4 vCPUs (Intel Xeon), summing to 88 s.", "r²SCAN single point, 18 runs: from 5 s (10 atoms, 216 k-points, spin-polarised, light settings) to 28 s (20 atoms, 120 k-points, spin-polarised, light settings) on 16 vCPUs, summing to 4.5 min.", "r²SCAN relaxation, 2 runs (10 atoms): 10 s (640 k-points, 4 steps) and 18 s (270 k-points, 6 steps) on 16 vCPUs.", "r²SCAN single point with band energies (10 atoms, 324 k-points, bands at 415 k-points): 23 s on 16 vCPUs (Intel Xeon).", "r²SCAN single point with density of states (10 atoms, 150 k-points, 1,200-point k-mesh for the density of states): 22 s on 16 vCPUs (Intel Xeon).", "r²SCAN+SOC single point with density of states (10 atoms, 150 k-points, 1,200-point k-mesh for the density of states): 51 s on 16 vCPUs (Intel Xeon).", "Together these used 1.9 vCPU-hours."]}}